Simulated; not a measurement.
{"formula": "La4YC10", "space_group": "Fmmm", "property": "plasma frequency and Fermi velocity", "method": {"name": "r²SCAN", "program": "The DFT code and BoltzTraP2 26.3.1", "known_error": "In our tests on 28 metals, its plasma frequencies missed the measured ones by 13% in the median and were mostly too high, most of all in the magnets Fe and FeSn, at 1.7 and 2.6 times the measured."}, "notes": ["BoltzTraP2 interpolated the bands from 978 irreducible k-points. The sums over the Fermi surface are at 300 K, without spin–orbit coupling. The plasma frequency is Drude's, unscreened. All electrons are taken to have one mean free path λ, which isn't calculated. Correlations that make electrons heavier are left out."], "values": {"plasma_frequency_eV": 5.25, "rms_fermi_velocity_1e5_m_per_s": 7.45, "resistivity_times_mean_free_path_1e-16_ohm_m2": 14.2, "lowest_plasma_frequency_eV": 4.53, "highest_plasma_frequency_eV": 6.11, "resistivity_times_mean_free_path_along_best_axis_1e-16_ohm_m2": 10.5, "resistivity_times_mean_free_path_along_worst_axis_1e-16_ohm_m2": 18.9}, "structure": {"cell": {"a": 5.524, "b": 6.504, "c": 27.591}, "sites": [["La", "8i", 0, 0, 0.1991], ["La", "8i", 0, 0, 0.4015], ["Y", "4a", 0, 0, 0], ["C", "8h", 0, 0.4004, 0], ["C", "16m", 0, 0.0989, 0.0953], ["C", "16m", 0, 0.0989, 0.3004]], "relaxed_in": "r²SCAN", "starting_structure": "a calculated one from the Materials Project"}, "ground_state": {"method": "r²SCAN", "program": "dft", "energy_above_hull_meV_per_atom": 35, "magnetic_order": "none"}, "notes_on_the_results": {"notes": ["The plasma frequency is 6.11 eV along b, 4.97 along a and 4.53 along c, with a root mean square of 5.25. On their own k-mesh, these sums have 0.31 states per eV and atom at the Fermi level.", "The resistivity times λ is 10.5 × 10⁻¹⁶ Ω m² along b, 15.8 along a and 18.9 along c, with a harmonic mean of 14.2."]}, "run_times": {"this_property": ["r²SCAN single point with band energies, 7 runs (15 atoms, 200 k-points): from 11 s (bands at 64 k-points) to 30 s (bands at 978 k-points) on 16 vCPUs (AMD EPYC), summing to 2.1 min.", "BoltzTraP2, band interpolation and Boltzmann transport, 4 runs (15 atoms, 7 bands): from 8 s (422 irreducible k-points) to 13 s (978 irreducible k-points) on 4 vCPUs (AMD EPYC), summing to 40 s.", "Together these used 37 vCPU-minutes."]}}